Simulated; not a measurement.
{"formula": "CuAlSeS", "space_group": "I2_12_12_1", "property": "point defect", "of": {"defect": "Mg on Cu's site"}, "method": {"name": "HSE06 supercell at one k-point, with the atoms held where r²SCAN left them after a search in PBEsol, and corrected for its size", "program": "VASP 6.6.1, with our DFT code for the band gap and the permittivities, and pydefect 0.10.1 for the correction"}, "notes": ["Charges from +1 to −1 were calculated, in a supercell of 48 atoms whose images lie 10.2 Å apart. There, at one mean-value k-point, away from Γ, VASP relaxed eleven defect structures with PBEsol, and then, with r²SCAN, the best at each charge that the defect held. A relaxation stops, often at its first step in the second functional, once it is predicted to gain under 4 meV more in the first or 8 meV in the second, and that gain is counted. One that runs out of steps may have up to 50 meV left. The size correction (after Kumagai and Oba) uses a static permittivity of 8.3 to 8.6 by axis.", "This Mg has its usual valence at a charge of +1, so at −1 the last electrons may be trapped on the host's atoms beside it, or lie in its own 3s shell. Only the nearest neighbours are listed, so longer bonds may be left out.", "The remaining notes are on the crystal's structure and ground state.", "r²SCAN puts Cu's and Ag's filled d levels too high, so such a compound's gap is typically 0.6 to 1.1 eV too narrow, and can close."], "caution": "Some of these results are doubtful; see the notes after them.", "structure": {"cell": {"a": 5.447, "b": 5.436, "c": 10.765}, "sites": [["Cu", "4c", 0, 0.25, 0.1395], ["Al", "4c", 0, 0.25, 0.6297], ["Se", "4b", 0.25, 0.4978, 0], ["S", "4a", 0.2614, 0, 0.25]], "relaxed_in": "r²SCAN", "starting_structure": "a calculated one from the Materials Project"}, "values": {"host_band_gap_eV": 2.62, "stable_charges": [1, -1], "transition_levels": [{"charges": "+1/-1", "above_valence_band_eV": 2.43, "below_conduction_band_eV": 0.2}]}, "ground_state": {"method": "r²SCAN", "program": "our DFT code", "energy_above_hull_meV_per_atom": 9, "magnetic_order": "none"}, "notes_on_the_results": {"notes": ["VASP then ran HSE06 on three of the defect's structures and on the perfect cell, with the atoms held. Those are the states that were stable in r²SCAN or might become so, and the hybrid hasn't tested any other charge. The valence-band top is the perfect cell's highest level, moved by r²SCAN's step from its k-point to the true top, and the gap of 2.6 eV is HSE06's by our DFT code.", "As the Fermi level rises through the gap, the defect's charge goes from +1 to −1. (+1/−1) lies 2.43 eV above the valence-band top and 0.20 eV below the conduction-band bottom. It takes more than one electron at once (negative U), and there the charge 0 lies 0.15 eV higher by a hydrogen-like estimate.", "Counting from the valence-band top, the study from r²SCAN's energies, in the same gap, has (+1/−1) at 2.47 eV.", "At a charge of +1, it has 2 S at 2.43 Å and 2 Se at 2.51 Å, where Cu had 2 S at 2.30 Å and 2 Se at 2.43 Å. At a charge of −1, it has 2 S at 2.44 to 2.48 Å, 2 Se at 2.51 to 2.72 Å and 2 Al at 2.91 to 2.98 Å, where Cu had 2 S at 2.30 Å and 2 Se at 2.43 Å, and lies 0.5 Å off the site.", "HSE06 often makes so wide a gap too narrow, by a few tenths of an eV or, in the widest, by over 2 eV, so levels may lie further from one edge or both than is given, and one just inside the true gap may be missed."], "on_the_method": {"known_error": "Twenty donors' levels were 0.13 eV from measured ones on average, but the eight deeper than 0.1 eV were 0.3 off and the worst 1.2."}}, "run_times": {"this_property": ["Our DFT code, r²SCAN single point (8 atoms, 72 k-points): 6 s on 4 vCPUs (AMD EPYC 9R45).", "Our DFT code, HSE06 single point with band energies (8 atoms, 75 k-points, bands at 3 k-points): 55 s on 16 vCPUs (AMD EPYC).", "Our DFT code, r²SCAN single point with band energies (8 atoms, 128 k-points, bands at 4 k-points): 11 s on 4 vCPUs (AMD EPYC).", "Our DFT code, r²SCAN DFPT Γ-point phonons, permittivity and Born charges with their ground state (8 atoms, 96 k-points, further k-points of its own for the field's response): 32 s on 16 vCPUs (AMD EPYC).", "pydefect, finite-size charge corrections, 12 runs: 2 s each on 4 vCPUs, summing to 24 s.", "Its runs, timed or not, include those on the perfect crystal, and the semilocal search for the defect's structures."]}}